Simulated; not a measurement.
{"formula": "Li2SnGeCl6", "space_group": "R3", "property": "relaxed structure and formation energy", "method": {"name": "r²SCAN+rVV10", "program": "dft"}, "notes": ["A learned potential took the relaxation's first steps, and DFT finished it. No distortion of lower symmetry was looked for, except any that an order of spins or orbitals brings, so the crystal may be unstable against one.", "The values with spin–orbit coupling rest on a further run, with no atom moved. All the others leave it out.", "The hull is built from a list of measured and predicted phases of these elements, in the same method. Most of those were relaxed by a learned potential and then loosely by DFT, which in a few left the potential's cell as it was.", "A label such as Li1 counts that element's sites, in the structure's order.", "The formation energy is relative to bcc Li, grey Sn, diamond Ge and Cl₂ molecules.", "Our list of phases has no other structure of this formula, so none was compared.", "The gap of a halide in r²SCAN+rVV10 is typically 25 to 35% too narrow, by our tests."], "structure": {"cell": {"a": 6.841, "c": 18}, "sites": [["Li", "3a", 0, 0, 0], ["Li", "3a", 0, 0, 0.4881], ["Sn", "3a", 0, 0, 0.1861], ["Ge", "3a", 0, 0, 0.672], ["Cl", "9b", 0.0138, 0.4221, 0.759], ["Cl", "9b", 0.0156, 0.5718, 0.2591]], "relaxed_in": "r²SCAN+rVV10", "before_relaxation": {"source": "a calculated one from the Alexandria database", "space_group": "R3", "cell": {"a": 6.934, "c": 18.812}, "sites": [["Li", "3a", 0, 0, 0], ["Li", "3a", 0, 0, 0.4848], ["Sn", "3a", 0, 0, 0.1826], ["Ge", "3a", 0, 0, 0.6699], ["Cl", "9b", 0.0155, 0.4088, 0.7601], ["Cl", "9b", 0.0174, 0.589, 0.2612]]}}, "values": {"formation_energy_eV_per_atom": -1.48, "energy_above_hull_meV_per_atom": 24, "cohesive_energy_eV_per_atom": 3.34, "band_gap_eV": 4.13, "gap_is_direct": false, "least_direct_gap_eV": 4.19, "density_g_per_cm3": 2.85, "volume_Å3_per_atom": 24.32, "magnetic_order": "none", "formation_energy_with_spin_orbit_eV_per_atom": -1.477, "band_gap_with_spin_orbit_eV": 4.1, "least_direct_gap_with_spin_orbit_eV": 4.16, "dimensions_of_bonding": 3, "is_polar": true, "nearest_neighbours_Å": {"Ge–Cl": 2.41, "Li–Cl": 2.41, "Sn–Cl": 2.6}, "neighbours": {"Li1": "6 Cl (3 at 2.50 and 3 at 2.59 Å) [LiCl₆ octahedron, angles 83 to 94°]", "Li2": "6 Cl (3 at 2.41 and 3 at 2.70 Å) [LiCl₆ octahedron, uneven bonds, angles 77 to 100°]", "Sn": "6 Cl (3 at 2.60 and 3 at 3.26 Å) [SnCl₃ trigonal pyramid]", "Ge": "3 Cl at 2.41 Å [GeCl₃ trigonal pyramid]", "Cl1": "2 Li at 2.41 and 2.59 Å and 1 Sn at 2.60 Å", "Cl2": "1 Ge at 2.41 Å, 2 Li at 2.50 and 2.70 Å and 1 Sn at 3.26 Å"}, "shortest_distances_of_other_pairs_Å": {"Li–Ge": 3.31, "Li–Sn": 3.35}, "lowest_mixture_of_other_formulas": [{"formula": "LiCl", "space_group": "Fm-3m", "share_of_atoms": 0.4, "formation_energy_eV_per_atom": -2.126, "structure_is_from": "the Materials Project"}, {"formula": "SnCl2", "space_group": "Pnma", "share_of_atoms": 0.3, "formation_energy_eV_per_atom": -1.218, "structure_is_from": "the Materials Project"}, {"formula": "GeCl4", "space_group": "P2_1/c", "share_of_atoms": 0.25, "formation_energy_eV_per_atom": -1.155, "structure_is_from": "the Materials Project"}, {"formula": "Ge", "share_of_atoms": 0.05}], "energy_above_that_mixture_meV_per_atom": 24}, "notes_on_the_results": {"notes": ["Through its 6 Cl, Li1 shares a face with 1 Sn, and corners with 6 Li (Li–Cl–Li 150 to 157°), 3 Sn and 3 Ge. Through its 6 Cl, Li2 shares a face with 1 Ge, edges with 3 Sn, and corners with 6 Li (Li–Cl–Li 150 to 157°). Through its 6 Cl, Sn shares a face with 1 Li, edges with 3 Li, and corners with 3 Li and 3 Ge. Through its 3 Cl, Ge shares a face with 1 Li, and corners with 3 Li and 3 Sn.", "No moments survive from a start with parallel spins.", "The band gap is indirect, from a point near k = (0.29, −0.14, 1.48) to the zone-boundary point k = (0, 0.5, 1). The least direct gap lies at the zone-boundary point k = (0, 0.5, 1). Here k is in the reciprocal axes of the conventional cell."], "on_the_method": {"known_error": "On compounds with a large volume per atom in our tests, it missed measured formation enthalpies by 0.06 eV per atom and volumes by 1.7% on average. Its competing phases and elements may have used any of our builds. Put on one zero, their energies agreed within 0.13 meV per atom in nine of ten, but about one magnetic run in fifty ended in another state."}}, "run_times": {"relaxation_and_ground_state": ["The learned potential PET-MAD, first guess at the structure, which DFT may not use (10 atoms): 9 s on 4 vCPUs (AMD EPYC).", "r²SCAN+rVV10 single point, 3 runs (10 atoms): from 4 s (3×3×3 k-mesh) to 28 s (196 k-points) on 4 vCPUs, summing to 52 s.", "r²SCAN+rVV10 relaxation (10 atoms, 50 k-points, 9 steps): 18 s on 16 vCPUs (Intel Xeon).", "r²SCAN+rVV10 single point with band energies, 2 runs (10 atoms, 50 k-points): 22 s (bands at 22 k-points) and 26 s (bands at 42 k-points) on 4 vCPUs (Intel Xeon).", "r²SCAN+rVV10+SOC single point with band energies (10 atoms, 3×3×3 k-mesh, bands at 10 k-points): 8 s on 16 vCPUs (Intel Xeon).", "Together these used 14 vCPU-minutes."]}}